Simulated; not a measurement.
{"formula": "C15H22N2", "space_group": "P2_1", "property": "Bader charges", "method": {"name": "r²SCAN+rVV10, with Bader's analysis of the density", "program": "our DFT code", "known_error": "In our tests on over 100 crystals, our DFT code's and VASP's mean charges of an element differed by 0.01 e in the median, and by about 0.3 e at most, in perchlorates, where our DFT code's match a calculation with all the electrons."}, "notes": ["Sites are numbered by element in the order of the structure's list, and are given only where an element's atoms differ by 0.05 e or more.", "A Bader charge is not an oxidation state: in a salt it's usually smaller, and in an alloy it also counts how the atoms share the space.", "Our own script averages the atoms' charges, and gives any maximum of the density on a bond between two like atoms of a non-metal or metalloid to those atoms.", "The remaining notes are on the crystal's structure and ground state.", "In a crystal of molecules, the gap in r²SCAN+rVV10 was typically 35 to 45% narrower than by G₀W₀ in our tests."], "structure": {"cell": {"a": 8.461, "b": 7.996, "c": 9.73, "beta": 94.58}, "sites": [["C", "2a", 0.0402, 0, 0.2319], ["C", "2a", 0.0763, 0.6276, 0.7868], ["C", "2a", 0.0857, 0.9389, 0.3642], ["C", "2a", 0.1121, 0.9368, 0.118], ["C", "2a", 0.1944, 0.4348, 0.3745], ["C", "2a", 0.2012, 0.8164, 0.3811], ["C", "2a", 0.227, 0.8142, 0.137], ["C", "2a", 0.248, 0.421, 0.128], ["C", "2a", 0.2744, 0.7518, 0.2685], ["C", "2a", 0.3163, 0.1031, 0.6498], ["C", "2a", 0.3245, 0.4536, 0.2742], ["C", "2a", 0.4117, 0.1128, 0.8992], ["C", "2a", 0.4277, 0.3632, 0.7494], ["C", "2a", 0.4462, 0.1721, 0.7545], ["C", "2a", 0.4464, 0.3166, 0.3114], ["H", "2a", 0.0321, -0.0106, 0.4527], ["H", "2a", 0.0779, 0.9828, 0.0153], ["H", "2a", 0.0914, 0.5128, 0.3452], ["H", "2a", 0.1542, 0.3051, 0.3738], ["H", "2a", 0.1518, 0.509, 0.1023], ["H", "2a", 0.2043, 0.1665, 0.6646], ["H", "2a", 0.1975, 0.2952, 0.1227], ["H", "2a", 0.2403, 0.4664, 0.4793], ["H", "2a", 0.2382, 0.7704, 0.4833], ["H", "2a", 0.2799, 0.7662, 0.0476], ["H", "2a", 0.293, 0.1547, 0.9197], ["H", "2a", 0.296, 0.9701, 0.6623], ["H", "2a", 0.3045, 0.3936, 0.7634], ["H", "2a", 0.3328, 0.4306, 0.0498], ["H", "2a", 0.3471, 0.1273, 0.5449], ["H", "2a", 0.3845, 0.1966, 0.3042], ["H", "2a", 0.4126, 0.977, 0.9076], ["H", "2a", 0.4563, 0.4133, 0.6499], ["H", "2a", 0.4588, 0.8105, 0.7577], ["H", "2a", 0.4946, 0.1646, 0.9799], ["H", "2a", 0.4986, 0.3305, 0.417], ["H", "2a", 0.501, 0.4278, 0.8299], ["N", "2a", 0.1706, 0.7322, 0.8028], ["N", "2a", 0.3933, 0.6267, 0.2913]], "relaxed_in": "r²SCAN+rVV10", "starting_structure": "a measured one from the Crystallography Open Database"}, "values": {"mean_charges_e": {"C": 0.13, "H": 0.02, "N": -1.19}, "charges_of_unlike_sites_e": {"C1": 0.07, "C2": 0.91, "C3": -0.02, "C4": -0.02, "C5": -0.02, "C6": -0.02, "C7": -0.03, "C8": -0.03, "C9": 0.41, "C10": -0.02, "C11": 0.38, "C12": -0.02, "C13": -0.02, "C14": 0.37, "C15": -0.02, "H1": 0.08, "H2": 0.08, "H3": 0.0, "H4": 0.01, "H5": 0.0, "H6": -0.01, "H7": 0.0, "H8": 0.01, "H9": 0.07, "H10": 0.08, "H11": 0.01, "H12": 0.03, "H13": 0.01, "H14": 0.01, "H15": 0.01, "H16": 0.01, "H17": 0.01, "H18": 0.01, "H19": 0.03, "H20": 0.0, "H21": 0.01, "H22": 0.01, "N1": -1.29, "N2": -1.09}, "mean_basin_volumes_Å3": {"C": 9.4, "H": 6.7, "N": 17.3}}, "ground_state": {"method": "r²SCAN+rVV10", "program": "our DFT code", "energy_above_hull_meV_per_atom": 140, "magnetic_order": "none"}, "notes_on_the_results": {"notes": ["The basins leave out 2% of the cell, where the density is under 0.001 electrons per bohr³.", "The remaining notes are on the crystal's structure and ground state.", "Its volume ends 6% smaller than in the measured structure from which it began. The calculation leaves out thermal and zero-point expansion."]}, "run_times": {"this_property": ["Our DFT code, r²SCAN+rVV10 single point with Bader charges (78 atoms, 72 k-points): 35 s on 16 vCPUs (AMD EPYC)."]}}